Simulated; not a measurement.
{"formula": "MgAs2Se4", "space_group": "R-3m", "property": "electronic permittivity and Born charges", "method": {"name": "HSE06 perturbation theory, with the ions held, on the structure from r²SCAN+rVV10", "program": "dft", "known_error": "In our tests of HSE06 on 19 crystals without moments, the electronic permittivity was typically 2% from the measured one, and at worst 35% too low."}, "notes": ["The structure's stability wasn't tested in HSE06."], "caution": "Some of these results are doubtful; see the notes after them.", "values": {"electronic_permittivity": null, "refractive_index": null, "principal_refractive_indices": null, "birefringence": null, "reflectance_below_the_gap": null, "electronic_polarisability_Å3_per_formula_unit": null, "electronic_permittivity_tensor": null, "born_charges_e": null}, "structure": {"cell": {"a": 3.814, "c": 37.584}, "sites": [["Mg", "3a", 0, 0, 0], ["As", "6c", 0, 0, 0.4227], ["Se", "6c", 0, 0, 0.1267], ["Se", "6c", 0, 0, 0.2917]], "relaxed_in": "r²SCAN+rVV10", "starting_structure": "a calculated one from the Alexandria database"}, "ground_state": {"method": "r²SCAN+rVV10", "program": "dft", "energy_above_hull_meV_per_atom": 52, "magnetic_order": "none"}, "notes_on_the_results": {"notes": ["Those differ slightly, which adds to the error of any difference between the runs, and can by itself fail a check.", "The numbers that follow are only as calculated, and are too unsure to count as results. The response to a field didn't converge with the k-points of our usual mesh, and no finer one was run.", "Electronic permittivity ε∞, with the ions held: 16.76 in the plane of a and b and 9.29 along c, with a mean of 14.27. Well below the gap and above the vibrations, the mean gives a refractive index of 3.778, and the birefringence is 1.046, with the lower index for a field along c.", "Born charges in e, as means over directions: Mg +3.34, As +5.25 (principal values +1.70, +7.02 and +7.02), Se1 −2.88 (principal values −4.10, −4.10 and −0.43), Se2 −4.04 (principal values −4.55, −4.55 and −3.01).", "Where the gap without exact exchange is narrow or closed, as it is here, HSE06's electronic permittivity can be far off.", "The remaining notes are on the crystal's structure and ground state.", "At its size, the gap in r²SCAN+rVV10 is typically 20 to 40% too narrow, by our tests, and can be under half the real one."]}, "run_times": {"this_property": ["HSE06 single point (7 atoms, 64 k-points): 12 s on 16 vCPUs (AMD EPYC).", "HSE06 DFPT permittivity and Born charges with their ground state (7 atoms, 64 k-points): 11 min on 16 vCPUs (Intel Xeon).", "r²SCAN DFPT permittivity and Born charges with their ground state (7 atoms, 64 k-points): 3.9 min on 4 vCPUs (Intel Xeon).", "r²SCAN DFPT permittivity and Born charges with their ground state (7 atoms, 128 k-points, 432-point k-mesh for the density and further k-points of its own for the field's response): 57 s on 16 vCPUs (AMD EPYC).", "Together these used 3.4 vCPU-hours."]}}